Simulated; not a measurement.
{"formula": "Ag2SnF6", "space_group": "P4_2/mnm", "property": "relaxed structure and formation energy", "method": {"name": "r²SCAN", "program": "dft", "known_error": "On oxides and halides in our tests, it missed measured formation enthalpies by 0.07 eV per atom and volumes by 1% on average. Its competing phases and elements may have used any of our builds. Put on one zero, their energies agreed within 0.13 meV per atom in nine of ten, but about one magnetic run in fifty ended in another state."}, "notes": ["The values with spin–orbit coupling rest on a further run, with no atom moved. All the others leave it out.", "The hull is built from a list of measured and predicted phases of these elements, in the same method. Most of those were relaxed by a learned potential and then loosely by DFT, which in a few left the potential's cell as it was.", "In our tests the cohesive energies of 22 transition metals missed by 0.4 eV per atom on average, and a compound carries its elements' errors in proportion.", "A label such as F1 counts that element's sites, in the structure's order.", "The formation energy is relative to fcc Ag, grey Sn and F₂ molecules.", "r²SCAN puts Cu's and Ag's filled d levels too high, so such a compound's gap is typically 1 to 2 eV too narrow, and can close."], "caution": "Some of these results are doubtful; see the notes after them.", "structure": {"cell": {"a": 5.289, "c": 10.532}, "sites": [["Ag", "4e", 0, 0, 0.3382], ["Sn", "2a", 0, 0, 0], ["F", "4f", 0.2639, 0.2639, 0], ["F", "8j", 0.3186, 0.3186, 0.3628]], "relaxed_in": "r²SCAN", "before_relaxation": {"source": "a calculated one from the Alexandria database", "space_group": "P4_2/mnm", "cell": {"a": 5.389, "c": 10.733}, "sites": [["Ag", "4e", 0, 0, 0.3388], ["Sn", "2a", 0, 0, 0], ["F", "4f", 0.2633, 0.2633, 0], ["F", "8j", 0.3189, 0.3189, 0.3628]]}}, "values": {"formation_energy_eV_per_atom": -2.059, "energy_above_hull_meV_per_atom": 9, "cohesive_energy_eV_per_atom": 3.64, "band_gap_eV": 1.72, "gap_is_direct": false, "least_direct_gap_eV": 1.8, "density_g_per_cm3": 5.05, "volume_Å3_per_atom": 16.37, "magnetic_order": "none", "formation_energy_with_spin_orbit_eV_per_atom": -2.053, "band_gap_with_spin_orbit_eV": 1.66, "least_direct_gap_with_spin_orbit_eV": 1.72, "dimensions_of_bonding": 3, "is_polar": false, "nearest_neighbours_Å": {"Sn–F": 1.97, "Ag–F": 2.4}, "neighbours": {"Ag": "6 F (2 at 2.40, 2 at 2.45 and 2 at 2.51 Å) [AgF₆ octahedron, angles 65 to 101°]", "Sn": "6 F (2 at 1.97 and 4 at 1.98 Å) [SnF₆ octahedron, angles 86 to 94°]", "F1": "1 Sn at 1.97 Å and 2 Ag at 2.45 Å", "F2": "1 Sn at 1.98 Å and 2 Ag at 2.40 and 2.51 Å"}, "shortest_distances_of_other_pairs_Å": {"Ag–Ag": 3.41, "Ag–Sn": 3.56}, "lowest_mixture_of_other_formulas": [{"formula": "Ag3SnF7", "space_group": "Cm", "share_of_atoms": 0.611, "formation_energy_eV_per_atom": -1.872, "structure_is_from": "Alexandria"}, {"formula": "AgSnF5", "space_group": "C2/m", "share_of_atoms": 0.389, "formation_energy_eV_per_atom": -2.268, "structure_is_from": "our own calculations"}], "energy_above_that_mixture_meV_per_atom": -33}, "notes_on_the_results": {"notes": ["A learned potential took the relaxation's first steps, and DFT finished it. Its relaxation looked for no distortion of lower symmetry, except any that an order of spins or orbitals brings. A separate calculation of its harmonic phonons, in the same method, gave an imaginary mode. That may mean that the crystal would distort at 0 K. These values are for the structure as given.", "Through its 6 F, Ag shares edges with 1 Ag and 1 Sn, and corners with 4 Ag (Ag–F–Ag 116°) and 4 Sn. Through its 6 F, Sn shares edges with 2 Ag, and corners with 8 Ag.", "The crystal lies 9 meV per atom above another structure of this formula, one from our own calculations in space group C2/m. That structure has a formation energy of −2.068 eV per atom and 15.3 Å³ per atom, and is listed with 9 atoms in its primitive cell. On its own mesh of k-points, that structure's gap is 1.6 eV in r²SCAN.", "The relaxed crystal is itself among the listed phases, one from Alexandria.", "No moments survive from a start with parallel spins.", "The band gap is indirect, from a point near k = (0.37, 0.08, 0) to Γ. The least direct gap lies at Γ. Here k is in the reciprocal axes of the conventional cell."]}, "run_times": {"relaxation_and_ground_state": ["The learned potential PET-MAD, first guess at the structure, which DFT may not use (18 atoms): 9 s on 4 vCPUs (Intel Xeon).", "r²SCAN single point, 2 runs (18 atoms): 7 s (18 k-points) and 19 s (36 k-points, spin-polarised) on 4 vCPUs (AMD EPYC).", "r²SCAN relaxation (18 atoms, 36 k-points, 6 steps): 36 s on 4 vCPUs (Intel Xeon).", "r²SCAN relaxation (18 atoms, 128 k-points, 2 steps): 8 s on 16 vCPUs (AMD EPYC).", "r²SCAN single point with band energies (18 atoms, 36 k-points, bands at 43 k-points): 7 s on 16 vCPUs (AMD EPYC).", "r²SCAN single point with band energies (18 atoms, 36 k-points, bands at 13 k-points): 11 s on 4 vCPUs (AMD EPYC).", "r²SCAN+SOC single point with band energies (18 atoms, 18 k-points, bands at 13 k-points): 12 s on 16 vCPUs (AMD EPYC).", "Together these used 13 vCPU-minutes."]}}